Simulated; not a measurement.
{"formula": "Ni2MnSe4", "space_group": "C2/m", "property": "altermagnetism and spin splitting", "method": {"name": "r²SCAN", "program": "dft", "known_error": "Its classing of a given order agreed with a second analysis for all 137 antiferromagnets in our tests, so it is as sure as the calculated order and structure."}, "notes": ["In the calculated order, spins are opposed in all of the Mn–Ni pairs at 2.92 Å and in all of the Ni–Ni pairs at 3.42 Å. The real crystal's pattern can be another.", "The remaining notes are on the crystal's structure and ground state.", "Without a U, r²SCAN can turn an insulating sulfide or selenide with moments into a metal, as r²SCAN did GaV₄S₈ in our tests, though most such metals had no gap in HSE06 either.", "r²SCAN can give a metal moments that are too large, or that the real one lacks, and can choose the wrong order."], "caution": "The crystal's structure or ground state is in some doubt; see the notes after the results.", "values": {"is_altermagnet": false, "largest_spin_moment_within_a_sphere_μB": 3.86}, "structure": {"cell": {"a": 12.872, "b": 3.608, "c": 6.269, "beta": 118.52}, "sites": [["Ni", "4i", 0.258, 0, 0.2767], ["Mn", "2a", 0, 0, 0], ["Se", "4i", 0.129, 0, 0.462], ["Se", "4i", 0.3624, 0, 0.0269]], "relaxed_in": "r²SCAN", "starting_structure": "a calculated one from the Alexandria database"}, "ground_state": {"method": "r²SCAN", "program": "dft", "energy_above_hull_meV_per_atom": 57, "magnetic_order": "antiferromagnetic", "kind_of_order_is_decided_in_this_method": false}, "notes_on_the_results": {"notes": ["It isn't an altermagnet, since a translation takes one spin's atoms to the other's, which makes the two spins' bands the same at every k-point. None of the orders that were searched is one.", "The remaining notes are on the crystal's structure and ground state.", "The magnetic order is undecided, since the lowest states are too close to rank with confidence."]}}